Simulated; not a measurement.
{"formula": "Pu3Br3F5", "space_group": "P-62m", "property": "Bader charges", "method": {"name": "r²SCAN+U (U = 1 eV on Pu), with Bader's analysis of the density", "program": "our DFT code", "known_error": "In our tests on over 100 crystals, our DFT code's and VASP's mean charges of an element differed by 0.01 e in the median, and by about 0.3 e at most, in perchlorates, where our DFT code's match a calculation with all the electrons."}, "notes": ["A Bader charge is not an oxidation state: in a salt it's usually smaller, and in an alloy it also counts how the atoms share the space.", "Our own script averages the atoms' charges, and gives any maximum of the density on a bond between two like atoms of a non-metal or metalloid to those atoms.", "Electrons between the atoms, as in an electride, count as an atom's unless the density has a maximum there.", "The values leave out spin–orbit coupling.", "The remaining notes are on the crystal's structure and ground state.", "The ground state's moments on plutonium are the spins alone, without the orbital moments that spin–orbit coupling brings. The real moments on plutonium, and their order, may be quite different, and in many such metals they vanish.", "r²SCAN+U can choose the wrong magnetic order, or give one to a crystal that really has none."], "caution": "The crystal's structure or ground state is in some doubt; see the notes after the results.", "structure": {"cell": {"a": 7.37, "c": 5.807}, "sites": [["Pu", "3f", 0.3549, 0, 0], ["Br", "3g", 0.3276, 0, 0.5], ["F", "2c", "1/3", "2/3", 0], ["F", "3f", 0.7151, 0, 0]], "relaxed_in": "r²SCAN+U (U = 1 eV on Pu)", "starting_structure": "a calculated one from the Alexandria database"}, "values": {"mean_charges_e": {"Pu": 2.06, "Br": -0.71, "F": -0.81}, "mean_basin_volumes_Å3": {"Pu": 20.9, "Br": 43.9, "F": 15.7}}, "ground_state": {"method": "r²SCAN+U", "program": "our DFT code", "energy_above_hull_meV_per_atom": 89, "magnetic_order": "ferromagnetic", "kind_of_order_is_decided_in_this_method": false}, "notes_on_the_results": {"notes": ["The remaining notes are on the crystal's structure and ground state.", "The magnetic order is undecided, since the lowest states are too close to rank with confidence.", "The crystal comes out as a metal with its U, which suits insulators: a U favours moments, and an order of charges or orbitals that would open a gap can be missed."]}, "run_times": {"this_property": ["Our DFT code, r²SCAN+U single point with Bader charges (11 atoms, 432 k-points, spin-polarised): 39 s on 16 vCPUs (AMD EPYC)."]}}